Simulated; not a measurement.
{"formula": "HfZrTiNi3PdAs4", "space_group": "Pm", "property": "band gap", "method": {"name": "HSE06, without phonons or spin–orbit coupling, but for the values that name the coupling", "program": "dft", "known_error": "In our tests HSE06 closed several narrow gaps, of up to 0.3 eV, and an optical one of 0.75 eV. A zero can also be false where the real crystal has a lower symmetry."}, "structure": {"cell": {"a": 6.352, "b": 3.8, "c": 7.248, "beta": 90.81}, "sites": [["Hf", "1a", 0, 0, 0], ["Zr", "1b", 0.0689, 0.5, 0.6176], ["Ti", "1a", 0.5078, 0, 0.1341], ["Ni", "1a", 0.3887, 0, 0.7503], ["Ni", "1a", 0.9152, 0, 0.3632], ["Ni", "1b", 0.1649, 0.5, 0.2501], ["Pd", "1b", 0.6829, 0.5, 0.8717], ["As", "1a", 0.3044, 0, 0.4267], ["As", "1a", 0.7644, 0, 0.6623], ["As", "1b", 0.2952, 0.5, 0.9428], ["As", "1b", 0.7763, 0.5, 0.2185]], "relaxed_in": "r²SCAN", "starting_structure": "a calculated one from the Open Quantum Materials Database"}, "values": {"band_gap_eV": 0.0, "band_gap_with_spin_orbit_eV": 0.0}, "ground_state": {"method": "r²SCAN", "program": "dft", "energy_above_hull_meV_per_atom": 29, "band_gap_eV": 0.0, "band_gap_with_spin_orbit_eV": 0.0, "magnetic_order": "none"}, "notes_on_the_results": {"notes": ["The valence and conduction bands overlap, by at least 0.38 eV.", "When HSE06 is made self-consistent with spin–orbit coupling, any gap is still under 0.05 eV."]}, "run_times": {"this_property": ["HSE06 single point with band energies (11 atoms, 105 k-points, bands at 16 k-points): 45 s on 16 vCPUs (AMD EPYC).", "HSE06+SOC single point with band energies (11 atoms, 105 k-points, bands at 4 k-points): 4.8 min on 32 vCPUs (AMD EPYC).", "Together these used 2.8 vCPU-hours."]}}